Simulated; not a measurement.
{"formula": "Ca3Mg2Al9", "space_group": "Immm", "property": "plasma frequency and Fermi velocity", "method": {"name": "r²SCAN", "program": "The DFT code and BoltzTraP2 26.3.1", "known_error": "In our tests on 28 metals, its plasma frequencies missed the measured ones by 13% in the median and were mostly too high, most of all in the magnets Fe and FeSn, at 1.7 and 2.6 times the measured."}, "notes": ["BoltzTraP2 interpolated the bands from 5940 irreducible k-points. The sums over the Fermi surface are at 300 K, without spin–orbit coupling. The plasma frequency is Drude's, unscreened. All electrons are taken to have one mean free path λ, which isn't calculated. Correlations that make electrons heavier are left out."], "values": {"plasma_frequency_eV": 4.01, "rms_fermi_velocity_1e5_m_per_s": 5.97, "resistivity_times_mean_free_path_1e-16_ohm_m2": 19.7, "lowest_plasma_frequency_eV": 3.49, "highest_plasma_frequency_eV": 4.61, "resistivity_times_mean_free_path_along_best_axis_1e-16_ohm_m2": 17.2, "resistivity_times_mean_free_path_along_worst_axis_1e-16_ohm_m2": 22.4}, "structure": {"cell": {"a": 4.485, "b": 9.906, "c": 13.411}, "sites": [["Ca", "2a", 0, 0, 0], ["Ca", "4i", 0, 0, 0.2986], ["Mg", "4h", 0, 0.1881, 0.5], ["Al", "2d", 0.5, 0, 0.5], ["Al", "8l", 0, 0.2795, 0.1446], ["Al", "8l", 0, 0.3665, 0.3385]], "relaxed_in": "r²SCAN", "starting_structure": "a calculated one from the Alexandria database"}, "ground_state": {"method": "r²SCAN", "program": "dft", "energy_above_hull_meV_per_atom": 24, "magnetic_order": "none"}, "notes_on_the_results": {"notes": ["The plasma frequency is 4.61 eV along c, 3.85 along a and 3.49 along b, with a root mean square of 4.01. On their own k-mesh, these sums have 0.37 states per eV and atom at the Fermi level.", "The resistivity times λ is 17.2 × 10⁻¹⁶ Ω m² along c, 20.2 along a and 22.4 along b, with a harmonic mean of 19.7."]}, "run_times": {"this_property": ["r²SCAN single point with band energies, 14 runs (14 atoms, 160 k-points): from 8 s (bands at 54 k-points) to 56 s (bands at 1,980 k-points) on 16 vCPUs (AMD EPYC), summing to 7.0 min.", "BoltzTraP2, band interpolation and Boltzmann transport, 5 runs (14 atoms, 6 bands): from 3 s (54 irreducible k-points) to 24 s (2,236 irreducible k-points) on 4 vCPUs (Intel Xeon), summing to 42 s.", "BoltzTraP2, band interpolation and Boltzmann transport (14 atoms, 6 bands, 5,940 irreducible k-points): 1.8 min on 32 vCPUs (AMD EPYC).", "Together these used 2.9 vCPU-hours."]}}